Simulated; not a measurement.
{"formula": "Lu2Cu(SO4)2(TeO3)2", "space_group": "P-1", "property": "magnetic ground state among collinear orders", "method": {"name": "r²SCAN+U (U = 3 eV on Cu)", "program": "dft", "known_error": "It can choose the wrong order, or give one to a crystal that really has none, and on three antiferromagnets of divalent Cu in our tests, r²SCAN with a U made the strongest coupling 1.3 to 1.9 times the measured one. Its competing phases and elements may have used one too. Put on one zero, their energies agreed within 0.13 meV per atom in nine of ten, but about one magnetic run in fifty ended in another state."}, "notes": ["The moments are spins alone, and a site's is that within a sphere whose radius is about 0.4 of its atom's shortest bond.", "A label such as O2 counts that element's sites, in the structure's order.", "The values with spin–orbit coupling rest on a further run, with no atom moved and the spins started along c. All the others leave it out.", "In our tests on ten oxides and oxychlorides of divalent Cu, the gap in r²SCAN with a U missed measured ones by 0.4 eV on average, and was from 1.0 too narrow to 0.4 too wide."], "caution": "Some of these results are doubtful; see the notes after them.", "values": {"magnetic_order": "antiferromagnetic", "kind_of_order_is_decided_in_this_method": true, "net_moment_μB_per_formula_unit": 0.0, "site_moments_μB": {"Cu": [0.73, -0.73], "O2": [0.05, -0.05], "O7": [0.06, -0.06]}, "with_spin_orbit": {"sizes_of_spin_moments_μB": {"Cu": 0.73}}, "without_it_on_the_same_k_points": {"sizes_of_spin_moments_μB": {"Cu": 0.73}}, "list_of_orders": [{"order": "the ground state's order (spins opposed in all of the Cu–Cu pairs at 5.33 Å, none at 8.10 Å and none at 8.12 Å)", "energy_meV_per_magnetic_atom": -1.1}, {"order": "spins opposed in all of the Cu–Cu pairs at 5.33 Å, all at 8.10 Å and all at 8.12 Å", "energy_meV_per_magnetic_atom": -1.1}, {"order": "spins opposed in all of the Cu–Cu pairs at 5.33 Å, all at 8.10 Å and none at 8.12 Å", "energy_meV_per_magnetic_atom": -1.0}, {"order": "spins opposed in all of the Cu–Cu pairs at 5.33 Å, none at 8.10 Å and all at 8.12 Å", "energy_meV_per_magnetic_atom": -1.0}, {"order": "parallel spins", "energy_meV_per_magnetic_atom": 0}]}, "structure": {"cell": {"a": 5.334, "b": 8.097, "c": 8.12, "alpha": 114.72, "beta": 105.91, "gamma": 96.86}, "sites": [["Lu", "2i", 0.3283, 0.2669, 0.4667], ["Cu", "1a", 0, 0, 0], ["Te", "2i", 0.3738, 0.7364, 0.8581], ["S", "2i", 0.0909, 0.7732, 0.2718], ["O", "2i", 0.0368, 0.251, 0.9239], ["O", "2i", 0.0579, 0.8055, 0.7716], ["O", "2i", 0.11, 0.3202, 0.6768], ["O", "2i", 0.1999, 0.9748, 0.4173], ["O", "2i", 0.3183, 0.684, 0.2803], ["O", "2i", 0.3723, 0.5769, 0.61], ["O", "2i", 0.3865, 0.0747, 0.1512]], "relaxed_in": "r²SCAN+U (U = 3 eV on Cu)", "starting_structure": "a measured one from the Crystallography Open Database"}, "ground_state": {"method": "r²SCAN+U", "program": "dft", "energy_above_hull_meV_per_atom": 0}, "notes_on_the_results": {"notes": ["By their coarse meshes of k-points, the list's energies can be several meV off.", "Spins are opposed in all of the Cu–Cu pairs at 5.33 Å. The spins form alternating (100) layers, 4.9 Å apart.", "This is the lowest state found from nine collinear starts. The list's distances and energies, per Cu, are from rougher runs with fewer k-points, on the structure relaxed from parallel spins. With the full k-points, and relaxed only where that promised a gain, this state lies 1.1 meV per Cu below parallel spins. Relaxing this order promised next to no gain, so its structure is the one to which the parallel start relaxed. The list leaves out further states, from 0.0 up.", "The electrons with a U may settle in several states, and this is the lowest that a search found in this cell."]}}